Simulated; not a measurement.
{"material": "amorphous Al₉₄Zr₆ oxynitride with 12% N", "nominal_atomic_percent": {"Al": 38.47, "N": 7.09, "O": 51.98, "Zr": 2.46}, "how_its_cells_were_made": "The learned potential PET-MAD-S 1.6 cooled 6 melts of about 99 atoms (starting temperature 2900 to 3500 K) at 64 to 78 K/ps, with its pressure corrected to DFT's, to 45% of their starting temperature, and then to 300 K in a few ps. VASP, in r²SCAN+rVV10 without spin, then relaxed each glass's atoms and volume at 0 K. Springs kept the hot anions from pairing. So fast a quench leaves more disorder than a real glass has, and the composition may really crystallise or unmix.", "cell": "Number 3 of 6. One cell's values scatter about the glass's.", "atoms_in_the_cell": {"Al": 39, "N": 7, "O": 52, "Zr": 2}, "structure": {"method": "A learned potential's quench, last relaxed in r²SCAN+rVV10 by our DFT code.", "cubic_cell_side_angstrom": 10.192, "positions_angstrom": {"Al": [[2.05, 9.41, 1.37], [6.08, 6.17, 7.25], [6.93, 7.83, 4.81], [5.55, 0.74, 7.99], [2.67, 6.18, 0.87], [2.48, 3.52, 4.79], [9.41, 0.45, 5.8], [4.42, 8.92, 6.23], [1.19, 4.31, 9.68], [3.88, 3.67, 0.3], [9.43, 7.37, 5.93], [6.78, 8.54, 1.59], [7.81, 4.96, 4.67], [8.62, 6.42, 1.81], [7.4, 1.93, 3.82], [2.04, 0.33, 4.2], [0.57, 4.94, 6.77], [3.22, 6.85, 8.06], [7.6, 2.89, 6.85], [0.65, 7.58, 8.94], [5.57, 6.19, 0.31], [0.68, 1.39, 9.92], [9.08, 3.7, 1.66], [4.25, 2.41, 3.19], [4.23, 7.85, 2.37], [3.44, 4.19, 7.39], [4.83, 5.6, 3.71], [1.58, 1.91, 6.78], [5.36, 3.31, 5.7], [1.52, 2.62, 2.07], [4.77, 10.0, 0.61], [5.07, 9.88, 3.89], [2.63, 9.92, 8.54], [0.14, 5.14, 3.63], [2.35, 6.52, 5.11], [9.28, 9.11, 0.26], [8.25, 1.02, 8.61], [0.08, 8.12, 3.48], [7.9, 8.58, 7.69]], "N": [[4.37, 3.92, 4.24], [7.5, 7.18, 6.57], [7.2, 3.3, 5.05], [7.02, 9.95, 8.35], [1.5, 1.12, 8.37], [2.48, 2.06, 3.59], [2.41, 5.64, 6.83]], "O": [[9.52, 5.42, 5.29], [6.55, 6.27, 8.97], [9.3, 9.1, 6.66], [0.99, 0.69, 5.58], [3.85, 6.24, 9.64], [8.67, 7.91, 4.3], [2.87, 3.73, 9.0], [4.09, 10.05, 7.51], [0.78, 8.78, 0.16], [0.91, 7.56, 5.02], [9.28, 0.59, 9.96], [3.28, 2.74, 6.36], [3.96, 9.75, 2.37], [2.11, 8.23, 8.1], [4.62, 7.37, 7.1], [7.73, 4.58, 7.3], [5.94, 2.1, 6.93], [5.63, 1.38, 3.75], [3.17, 9.68, 10.15], [6.97, 6.69, 1.37], [0.3, 3.02, 0.44], [2.4, 4.32, 1.16], [8.49, 0.73, 4.37], [1.27, 6.12, 9.85], [5.96, 8.4, 3.2], [4.37, 2.43, 1.47], [8.61, 8.45, 1.7], [1.55, 1.04, 1.22], [1.84, 5.1, 4.16], [5.54, 4.24, 0.21], [2.58, 7.68, 1.73], [0.98, 3.38, 5.96], [8.91, 5.12, 0.52], [1.14, 9.47, 3.05], [4.49, 6.03, 1.97], [8.87, 1.64, 7.05], [6.46, 0.16, 1.24], [0.1, 6.6, 2.54], [10.11, 6.58, 7.48], [3.83, 7.03, 4.24], [8.95, 7.9, 9.15], [3.51, 9.73, 4.9], [5.02, 1.25, 9.59], [5.92, 9.23, 5.42], [7.55, 2.54, 9.16], [7.77, 2.57, 2.1], [8.48, 5.01, 3.0], [6.41, 6.07, 4.44], [5.09, 4.67, 6.93], [5.21, 8.2, 0.72], [0.05, 4.26, 8.34], [0.21, 3.53, 2.84]], "Zr": [[8.54, 5.63, 8.72], [6.39, 2.28, 0.55]]}}, "density": {"method": "The volume that VASP's r²SCAN+rVV10 gave after the learned potential's quench.", "known_error": "It was 4% from the measured density (root mean square) in 45 oxide glasses and dense films.", "g_per_cm3": 3.4}, "thermal_conductivity": {"method": "Calculated by the harmonic theory of Allen and Feldman, in r²SCAN+rVV10 without spin, by our plane-wave PAW DFT code. That relaxed the cell's atoms again at its volume, to 0.003 eV/Å, and found its force constants by perturbation theory, at 500 eV and Γ. They were interpolated to 4×4×4 wavevectors, with the long-ranged forces of the Born charges. A mode's diffusivity sums its couplings to the others by the heat flux, and we gave that sum's delta function a Gaussian's standard deviation of 1.6 meV, which is four spacings of the lower half of the modes. The modes have Bose–Einstein statistics, and the structure is frozen at every temperature. Anharmonicity, the long free paths of sound waves, any electrons' heat and a film's interfaces are left out.", "known_error": "It usually reads low, and it failed its check on films. For about 55 bulk oxide glasses at room temperature, it gave a median 0.8 of the measured value, and 0.65 to 1.1 for eight in ten. About a quarter of those were measured as diffusivities, which we multiplied by our own heat capacities. For 19 oxide and nitride films the median was 0.8 too, but that range was 0.5 to 1.6, and it predicted the changes between one laboratory's films no better than assuming none. In–Zn and In–Ga–Zn oxides read 0.45 to 0.75, and no oxide of Hf or Zr could be checked. Other temperatures are nearly unchecked, and the cold values can be much lower still, as Si₃N₄'s was at 100 K.", "cautions": ["Some of these results are doubtful; see the notes after them."], "at_300_k_w_per_m_k": 1.45, "along_x_y_and_z_at_300_k_w_per_m_k": [1.49, 1.43, 1.44], "by_temperature_w_per_m_k": {"100 K": 0.524, "150 K": 0.852, "200 K": 1.11, "250 K": 1.31, "300 K": 1.45, "400 K": 1.64, "500 K": 1.75, "600 K": 1.81}, "notes_on_the_results": {"cautions": ["In this cell, halving or doubling the Gaussian changes the value at 100 K by 10%."]}}, "dielectric_response": {"method": "Perturbation theory in r²SCAN+rVV10 by our DFT code, on a shifted 2×2×2 mesh, with the ions' part from the harmonic modes at Γ. One soft mode can dominate that part in a cell.", "known_error": "These weren't themselves checked against measurements. In 356 oxide cells both constants were a median 2% above those of a method in VASP, whose static constant erred by about 25% against measured oxides. That one was 1.6 to 1.8 times too high for five of nine films with much La or Zr, and only 0.4 to 0.6 of the four highest measured constants, those of Nb₂O₅, SrTa₂O₆, LaLuO₃ and a bismuth borate.", "electronic_dielectric_constant": 3.16, "static_dielectric_constant": 10.2, "mean_born_charges_e": {"Al": 2.78, "N": -2.19, "O": -1.96, "Zr": 4.58}}, "run_times": ["r²SCAN+rVV10 relaxation, perturbation theory with a field and Allen–Feldman sums in our DFT code (100 atoms): 338 s on 16 vCPUs (AMD EPYC)."]}